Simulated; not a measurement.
{"formula": "CaLaGaGe", "space_group": "Amm2", "property": "plasma frequency and Fermi velocity", "method": {"name": "r²SCAN", "program": "The DFT code and BoltzTraP2 26.3.1", "known_error": "In our tests on 28 metals, its plasma frequencies missed the measured ones by 13% in the median and were mostly too high, most of all in the magnets Fe and FeSn, at 1.7 and 2.6 times the measured."}, "notes": ["BoltzTraP2 interpolated the bands from 335 irreducible k-points. The sums over the Fermi surface are at 300 K, without spin–orbit coupling. The plasma frequency is Drude's, unscreened. All electrons are taken to have one mean free path λ, which isn't calculated. Correlations that make electrons heavier are left out."], "values": {"plasma_frequency_eV": 2.32, "rms_fermi_velocity_1e5_m_per_s": 3.83, "resistivity_times_mean_free_path_1e-16_ohm_m2": 36.5, "lowest_plasma_frequency_eV": 2.09, "highest_plasma_frequency_eV": 2.43, "resistivity_times_mean_free_path_along_best_axis_1e-16_ohm_m2": 31.0, "resistivity_times_mean_free_path_along_worst_axis_1e-16_ohm_m2": 44.6}, "structure": {"cell": {"a": 4.146, "b": 4.573, "c": 11.18}, "sites": [["Ca", "2a", 0, 0, 0], ["La", "2b", 0.5, 0, 0.2748], ["Ga", "2b", 0.5, 0, 0.5625], ["Ge", "2a", 0, 0, 0.7078]], "relaxed_in": "r²SCAN", "starting_structure": "a calculated one from the Alexandria database"}, "ground_state": {"method": "r²SCAN", "program": "dft", "energy_above_hull_meV_per_atom": 52, "magnetic_order": "none"}, "notes_on_the_results": {"notes": ["The plasma frequency is 2.43 eV along b, 2.42 along a and 2.09 along c, with a root mean square of 2.32. On their own k-mesh, these sums have 0.37 states per eV and atom at the Fermi level.", "The resistivity times λ is 31.0 × 10⁻¹⁶ Ω m² along b, 36.2 along a and 44.6 along c, with a harmonic mean of 36.5."]}, "run_times": {"this_property": ["r²SCAN single point with band energies, 3 runs (4 atoms, 400 k-points): from 17 s (bands at 137 k-points) to 28 s (bands at 320 k-points) on 4 vCPUs (AMD EPYC), summing to 65 s.", "BoltzTraP2, band interpolation and Boltzmann transport, 2 runs (4 atoms, 2 bands): 2 s (137 irreducible k-points) and 3 s (335 irreducible k-points) on 4 vCPUs (AMD EPYC).", "Together these used 4.7 vCPU-minutes."]}}